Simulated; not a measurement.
{"formula": "Li2O", "space_group": "Fm-3m", "property": "lattice thermal conductivity", "of": {"temperature_K": 600}, "method": {"name": "the phonons' Boltzmann equation with three-phonon, four-phonon and isotope scattering, and wave-like tunnelling between branches, on forces from r²SCAN", "program": "The DFT code, phono3py 4.13 and FourPhonon 1.3, with our own scripts for the force constants", "known_error": "In our test of r²SCAN near 300 K on 7 crystals with such strongly damped phonons, it was typically a factor of 1.4 from the measured value, and mostly too low."}, "notes": ["The conductivity is a mean over directions, for the perfect lattice as it is at 0 K, whether or not that survives to this temperature.", "The force constants were fitted to the forces in 70 randomly displaced supercells, with Born charges found by perturbation theory with r²SCAN.", "The strongest bonds set the cubic forces' share, which says little of a loosely held atom.", "The carriers' medians are weighted by the heat that each mode carries, and that of the free path needn't be the product of the other two. These medians follow whichever modes still carry the heat, so more scattering can raise them.", "Branches are counted from the lowest at each wavevector.", "The phonons' mesh has 4,913 wavevectors, and a listed mode's share of the heat is that of all its equivalent wavevectors together. The modes nearest Γ also stand for the longer waves that the mesh misses, so their shares, and those of the lowest frequencies, depend on the mesh. The four-phonon rates are sampled at random, so the lifetime and share of a mode that is scattered mostly that way can be far off.", "Tunnelling between branches is in the conductivity, and is left out of the shares of the heat and of the medians.", "Wavevectors q are in the reciprocal axes of the conventional cell.", "The remaining notes are on the crystal's structure and ground state.", "The gap in r²SCAN is typically 20 to 30% too narrow, by our tests."], "caution": "Some of these results are doubtful; see the notes after them.", "structure": {"cell": {"a": 4.573}, "sites": [["Li", "8c", 0.25, 0.25, 0.25], ["O", "4a", 0, 0, 0]], "relaxed_in": "r²SCAN", "starting_structure": "a calculated one from the Open Quantum Materials Database"}, "values": {"conductivity_W_per_m_K": 10, "isotopically_pure_conductivity_W_per_m_K": 10, "conductivity_in_100_nm_grains_W_per_m_K": 9.2, "frequency_below_which_heat_is_carried_in_100_nm_grains_cm-1": {"50%": 265, "90%": 483}, "percent_of_heat_by_the_lowest_three_branches_in_100_nm_grains": 78, "lattice_thermal_diffusivity_mm2_per_s": 2.2, "isochoric_heat_capacity_MJ_per_m3_K": 4.7, "heat_carriers": {"median_free_path_nm": 3.6, "median_speed_km_per_s": 5.6, "median_lifetime_ps": 0.64, "percent_of_heat_capacity_that_carries_half_the_heat": 4.5}, "frequency_below_which_heat_is_carried_cm-1": {"50%": 248, "90%": 475}, "percent_of_heat_by_frequency_cm-1": {"0 to 100": 18, "100 to 200": 21, "200 to 300": 26, "300 to 400": 17, "400 to 500": 11, "500 to 600": 6, "over 600": 2}, "percent_of_heat_by_branch": {"1": 17, "2": 33, "3": 30, "4": 4, "5": 3, "6": 5, "7 to 9": 8}, "modes_that_carry_the_most_heat": [{"branch": 3, "at": "q = (2/17, 0, 0)", "equivalent_wavevectors": 6, "frequency_cm-1": 88, "speed_km_per_s": 10, "lifetime_ps": 7.4, "percent_of_heat": 2.9}, {"branch": 2, "at": "q = (1/17, 1/17, 1/17)", "equivalent_wavevectors": 8, "frequency_cm-1": 48, "speed_km_per_s": 6.4, "lifetime_ps": 12, "percent_of_heat": 2.8}, {"branch": 1, "at": "q = (1/17, 1/17, 1/17)", "equivalent_wavevectors": 8, "frequency_cm-1": 48, "speed_km_per_s": 6.4, "lifetime_ps": 12, "percent_of_heat": 2.8}, {"branch": 2, "at": "q = (2/17, 2/17, 0)", "equivalent_wavevectors": 12, "frequency_cm-1": 83, "speed_km_per_s": 6.7, "lifetime_ps": 9.6, "percent_of_heat": 2.8}, {"branch": 2, "at": "q = (3/17, 3/17, 1/17)", "equivalent_wavevectors": 24, "frequency_cm-1": 125, "speed_km_per_s": 6.4, "lifetime_ps": 4.7, "percent_of_heat": 2.0}, {"branch": 3, "at": "q = (1/17, 1/17, 1/17)", "equivalent_wavevectors": 8, "frequency_cm-1": 67, "speed_km_per_s": 9.0, "lifetime_ps": 4.0, "percent_of_heat": 1.8}, {"branch": 3, "at": "q = (3/17, 1/17, 1/17)", "equivalent_wavevectors": 24, "frequency_cm-1": 138, "speed_km_per_s": 9.5, "lifetime_ps": 1.7, "percent_of_heat": 1.8}, {"branch": 2, "at": "q = (5/17, 3/17, 1/17)", "equivalent_wavevectors": 48, "frequency_cm-1": 161, "speed_km_per_s": 6.3, "lifetime_ps": 1.4, "percent_of_heat": 1.1}], "heat_capacity_weighted_anharmonic_linewidth_percent_of_frequency": 5.2, "cubic_forces_at_classical_thermal_displacements_percent_of_harmonic": 23, "four_phonon_percent_of_heat_carrying_phonons_scattering": 20, "tunnelling_percent_of_conductivity": 9}, "ground_state": {"method": "r²SCAN", "program": "dft", "energy_above_hull_meV_per_atom": 0, "magnetic_order": "none"}, "notes_on_the_results": {"notes": ["The conductivity would be 28% higher without four-phonon scattering, and 2% lower in the relaxation-time approximation.", "Our own correction for the longest sound waves, which phono3py's mesh samples poorly, gives 5% of the conductivity.", "The grains' walls are taken to scatter every phonon. The conductivity in grains includes 0.96 W/(m K) of tunnelling, which was calculated again with the walls' scattering added to the modes' widths.", "Tunnelling isn't calculated again for the mean values without four-phonon scattering and with one isotope of each element, but is held at 0.97 W/(m K).", "By the fitted force constants, the lowest optical mode at Γ is 459 cm⁻¹, with 54% of its kinetic energy on Li and 46% on O; and the lowest mode of the waves that double the cell, at X, is 248 cm⁻¹, moving the atoms mostly along the wavevector, with 100% of its kinetic energy on Li. A mode can be low because its atoms are heavy, so these shares needn't show which atom is held most loosely.", "At 600 K its phonons are strongly damped. Heat then also shifts their frequencies, which is left out, and can change the value by a third or more.", "A separate calculation of its harmonic spectrum, by frozen waves, found no imaginary mode at its own wavevectors.", "The remaining notes are on the crystal's structure and ground state.", "The crystal's relaxation began in space group Pnnm with 6 atoms in the primitive cell, and ended within 0.03 Å of the higher symmetry of space group Fm-3m."]}, "run_times": {"this_property": ["Drawing of randomly displaced supercells: 1 s on 4 vCPUs (Intel Xeon).", "r²SCAN single point, 74 runs: from 4 s (18 atoms, 16 k-points) to 8 s (30 atoms, 24 k-points) on 4 vCPUs (AMD EPYC), summing to 7.0 min.", "r²SCAN DFPT permittivity and Born charges with their ground state (3 atoms, 7×7×7 k-mesh, further k-points of its own for the field's response): 7 s on 4 vCPUs (AMD EPYC).", "phono3py and FourPhonon, phonon Boltzmann transport with three-phonon scattering and randomly sampled four-phonon processes, after a fit of force constants to given forces (3 atoms, 4,913 three-phonon q-points): 98 s on 16 vCPUs (AMD EPYC).", "Together these used 55 vCPU-minutes."]}}